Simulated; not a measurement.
{"formula": "CaFe2(P2O7)2", "space_group": "P-1", "property": "surface energy and band edges", "of": {"face": "(0 1 1)", "terminations": ["O, with O at 0.34 Å, O at 0.70 Å and P at 0.96 Å beneath it as cut", "O, with PO at 1.36 Å beneath it as cut"]}, "method": {"name": "r²SCAN+U (U = 2.5 eV on Fe) on a slab", "program": "dft"}, "notes": ["The cut isn't flat, but goes round some atoms.", "The cut breaks 6.1 Fe–O (1.94 to 2.15 Å), 2.0 Ca–O (2.39 Å) and 2.0 P–O (1.60 Å) bonds per nm², for the two new faces together.", "The slab's two sides differ, so its energy and stress are their means, and any pair of numbers is in the order of the terminations.", "With a U, the d or f electrons at a face may have several states, and no other was sought.", "The slab is bare and stoichiometric. A learned potential (PET-OMat) chose its cut.", "The remaining notes are on the crystal's structure and ground state.", "In our tests on oxides, the gap in r²SCAN with a U missed measured ones by 0.5 eV on average, and was about as often too wide as too narrow.", "r²SCAN+U can choose the wrong magnetic order, or give one to a crystal that really has none."], "caution": "Some of these results are doubtful; see the notes after them.", "values": {"mean_surface_energy_J_per_m2": null, "ionisation_energy_eV": null, "electron_affinity_eV": null}, "structure": {"cell": {"a": 4.794, "b": 7.06, "c": 7.817, "alpha": 89.41, "beta": 88.05, "gamma": 72.41}, "sites": [["Ca", "1a", 0, 0, 0], ["Fe", "1b", 0, 0, 0.5], ["Fe", "1e", 0.5, 0.5, 0], ["P", "2i", 0.0408, 0.3802, 0.2452], ["P", "2i", 0.3852, 0.2189, 0.7112], ["O", "2i", 0.0912, 0.2039, 0.3612], ["O", "2i", 0.1014, 0.6604, 0.9191], ["O", "2i", 0.1842, 0.0863, 0.7224], ["O", "2i", 0.1885, 0.438, 0.6615], ["O", "2i", 0.3188, 0.4331, 0.2076], ["O", "2i", 0.385, 0.8276, 0.4295], ["O", "2i", 0.5071, 0.2289, 0.8902]], "relaxed_in": "r²SCAN+U (U = 2.5 eV on Fe)", "starting_structure": "a guess, made by putting other elements into another crystal's structure, and relaxing or resizing it with learned potentials", "slab": {"atoms": 84, "thickness_A": 20.4, "surface_cell": {"a": 4.79, "b": 10.48, "gamma": 79.7}}}, "ground_state": {"method": "r²SCAN+U", "program": "dft", "energy_above_hull_meV_per_atom": 0, "magnetic_order": "ferrimagnetic"}, "notes_on_the_results": {"notes": ["As cut, the slab has an electric field inside, from a polar cut or from charge that passes between its sides, and it wasn't relaxed. Another termination of this face needn't have one. Such a field tilts a slab's levels, and makes its energy depend on its thickness. So its figures are unreliable, and none is given as a value.", "The remaining notes are on the crystal's structure and ground state.", "Its opposed Fe moments are equal, as in an antiferromagnet, and it counts as ferrimagnetic only because no symmetry relates their sites."], "on_the_method": {"known_error": "None applies, since it gives no value."}}, "run_times": {"this_property": ["The learned potential PET-OMat, first guess at the structure, which DFT may not use (21 atoms): 10 s on 4 vCPUs (AMD EPYC).", "The learned potential PET-OMat, screening and relaxations of candidate slabs, 4 runs (at most 96 atoms): from 3.2 min (1 face) to 16 min (14 faces) on 16 vCPUs (AMD EPYC), summing to 29 min.", "r²SCAN+U relaxation in a fixed cell, 7 runs (spin-polarised, cell with vacuum): from 1.7 min (63 atoms, 8 k-points, 9 steps) to 3.6 min (84 atoms, 6 k-points, 14 steps) on 16 vCPUs (AMD EPYC), summing to 18 min.", "r²SCAN+U single point, 19 runs (spin-polarised): from 9 s (21 atoms, 54 k-points) to 16 min (84 atoms, 72 k-points, cell with vacuum) on 16 vCPUs (AMD EPYC), summing to 36 min.", "r²SCAN+U single point with band energies, 4 runs (spin-polarised): from 7 s (21 atoms, 30 k-points, bands at 1 k-point) to 4.2 min (126 atoms, 6 k-points, bands at 17 k-points, cell with vacuum) on 16 vCPUs (AMD EPYC), summing to 11 min.", "HSE06 single point with band energies (21 atoms, 30 k-points, bands at 5 k-points, spin-polarised): 43 s on 16 vCPUs (AMD EPYC).", "HSE06 single point, 3 runs (spin-polarised, cell with vacuum): from 2.2 min (84 atoms, 2 k-points) to 3.9 min (84 atoms, 4 k-points) on 16 vCPUs (AMD EPYC), summing to 9.8 min.", "Together these used 28 vCPU-hours.", "These runs were for 5 cuts of its faces together."]}}